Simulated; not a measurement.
{"series": "Loss of Br from GaBrZ2 as a radical, in the gas", "what_changes": "the ligand Z, which stays", "about": "These values are gathered from the members' own records, and the series may have further members that aren't given here. A pair of members is compared in the methods that have both. The methods disagree on it if two put it in opposite orders, each by more than any stated margin, and it's otherwise too close to tell if one is within that margin. Signs are counted likewise. A percentage is null where the mean size is within the margin. Agreement between methods doesn't show that they're right.", "quantities": [{"quantity": "the reaction's enthalpy at 298 K, in kJ/mol", "methods_and_checks": ["Single points, in Gaussian bases, on PBE0-D3(BJ) structures, with shared vibrational and spin–orbit terms. CCSD(T) is in a triple-zeta basis, with MP2's correction to quadruple zeta. A member may never have been made. The check that follows covers only the members that are marked as within it. On 36 measured main-group bond enthalpies (nearly all to H, halogens or alkyls, and none of them to Ga or In), ωB97M-V is off by a mean of 10 kJ/mol (3.1%), and passes the marks that were set beforehand."], "members": [{"member": "GaH2Br (Z = H)", "ωB97M-V": 377.5, "PBE0-D3(BJ)": 383.6, "r²SCAN-D4": 385.9, "ωB97M(2)": 389.2, "CCSD(T)": 389.2}, {"member": "GaMe2Br (Z = Me)", "ωB97M-V": 390.9, "PBE0-D3(BJ)": 396.3, "r²SCAN-D4": 398.1, "ωB97M(2)": 402.5, "CCSD(T)": 402.7}, {"member": "GaCl2Br (Z = Cl)", "ωB97M-V": 334.6, "PBE0-D3(BJ)": 339.8, "r²SCAN-D4": 341.0, "ωB97M(2)": 348.2, "CCSD(T)": 350.2}, {"member": "GaBr3 (Z = Br)", "ωB97M-V": 327.6, "PBE0-D3(BJ)": 332.9, "r²SCAN-D4": 334.1, "ωB97M(2)": 342.6, "CCSD(T)": 344.1}], "agreement": {"margin": 4.0, "all methods": {"on_each_member's_sign": {"agree": 4, "disagree": 0}, "on_each_pair's_order": {"agree": 6, "disagree": 0}}, "PBE0-D3(BJ) against ωB97M-V": {"on_each_member's_sign": {"agree": 4, "disagree": 0}, "on_each_pair's_order": {"agree": 6, "disagree": 0}, "mean_difference": 5.5, "mean_absolute_difference_as_percent_of_the_mean_size": 1.5, "mean_absolute_difference_in_changes_between_members_as_percent_of_their_mean_size": 1.2}, "r²SCAN-D4 against ωB97M-V": {"on_each_member's_sign": {"agree": 4, "disagree": 0}, "on_each_pair's_order": {"agree": 6, "disagree": 0}, "mean_difference": 7.12, "mean_absolute_difference_as_percent_of_the_mean_size": 2.0, "mean_absolute_difference_in_changes_between_members_as_percent_of_their_mean_size": 2.9}, "ωB97M(2) against ωB97M-V": {"on_each_member's_sign": {"agree": 4, "disagree": 0}, "on_each_pair's_order": {"agree": 6, "disagree": 0}, "mean_difference": 13.0, "mean_absolute_difference_as_percent_of_the_mean_size": 3.6, "mean_absolute_difference_in_changes_between_members_as_percent_of_their_mean_size": 5.2}, "CCSD(T) against ωB97M-V": {"on_each_member's_sign": {"agree": 4, "disagree": 0}, "on_each_pair's_order": {"agree": 6, "disagree": 0}, "mean_difference": 13.9, "mean_absolute_difference_as_percent_of_the_mean_size": 3.9, "mean_absolute_difference_in_changes_between_members_as_percent_of_their_mean_size": 7.8}}}, {"quantity": "the length of the bond that breaks, in Å", "methods_and_checks": ["Relaxed in PBE0-D3(BJ), in the DFT code. On 33 measured gas-phase bond lengths, PBE0-D3(BJ) is off by a mean of 0.009 Å (0.5%), and passes the marks that were set beforehand."], "members": [{"member": "GaH2Br (Z = H)", "PBE0-D3(BJ)": 2.284}, {"member": "GaMe2Br (Z = Me)", "PBE0-D3(BJ)": 2.314}, {"member": "GaCl2Br (Z = Cl)", "PBE0-D3(BJ)": 2.243}, {"member": "GaBr3 (Z = Br)", "PBE0-D3(BJ)": 2.251}]}]}